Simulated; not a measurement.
{"formula": "Mn5Co3", "space_group": "Cmmm", "property": "magnetic ground state among collinear orders", "method": {"name": "r²SCAN", "program": "dft", "known_error": "On metals of V to Ni other than oxides and halides in our tests, it told rightly whether a magnet has a net moment or is an antiferromagnet in 82 of 96, made strong magnets' net moments 14% too large on average, and gave moments to 13 of 22 that have no magnetic order. Its competing phases and elements may have used one too. Put on one zero, their energies agreed within 0.13 meV per atom in nine of ten, but about one magnetic run in fifty ended in another state."}, "notes": ["The moments are spins alone, and a site's is that within a sphere whose radius is about 0.4 of its atom's shortest bond.", "A label such as Mn1 counts that element's sites, in the structure's order.", "The polarisation is averaged over about 0.1 eV.", "Moments that are too large can reverse the polarisation's sign, as they do in iron.", "r²SCAN puts the magnetic metals Cr, Fe and Co too low in energy beside many of their compounds, so one that has been made can seem unstable, most of all where that element is among its competing phases.", "In our tests r²SCAN made most magnetic metals' net moments too large, a few by over half. A weak moment can be several times too large, and even a large one may not be real.", "r²SCAN's large moments on Mn made several metals' volumes over 5% too large in our tests."], "caution": "Some of these results are doubtful; see the notes after them.", "values": {"magnetic_order": "ferrimagnetic", "kind_of_order_is_decided_in_this_method": true, "net_moment_μB_per_formula_unit": 13.99, "magnetisation_T": 1.67, "site_moments_μB": {"Mn1": -3.41, "Mn2": 3.29, "Mn3": 3.28, "Co1": 1.64, "Co2": 1.53}, "spin_polarisation_at_fermi_level_percent": 87, "list_of_orders": [{"order": "the ground state's order (spins opposed in none of the Co1–Mn3 pairs at 2.47 Å, none of the Co2–Mn2 pairs at 2.51 Å, all of the Mn1–Mn2 pairs at 2.52 Å and none of the Co1–Mn2 pairs at 2.52 Å)", "energy_meV_per_magnetic_atom": 0}, {"order": "spins opposed in half of the Co1–Mn3 pairs at 2.47 Å, none of the Co2–Mn2 pairs at 2.51 Å, all of the Mn1–Mn2 pairs at 2.52 Å and none of the Co1–Mn2 pairs at 2.52 Å", "energy_meV_per_magnetic_atom": 150}, {"order": "spins opposed in none of the Co1–Mn3 pairs at 2.47 Å, half of the Co2–Mn2 pairs at 2.51 Å, half of the Mn1–Mn2 pairs at 2.52 Å and half of the Co1–Mn2 pairs at 2.52 Å", "energy_meV_per_magnetic_atom": 151}, {"order": "spins opposed in all of the Co1–Mn3 pairs at 2.47 Å, all of the Co2–Mn2 pairs at 2.51 Å, none of the Mn1–Mn2 pairs at 2.52 Å and none of the Co1–Mn2 pairs at 2.52 Å", "energy_meV_per_magnetic_atom": 290}]}, "structure": {"cell": {"a": 8.179, "b": 5.862, "c": 4.084}, "sites": [["Mn", "2a", 0, 0, 0], ["Mn", "4e", 0.25, 0.25, 0], ["Mn", "4j", 0, 0.2642, 0.5], ["Co", "2b", 0.5, 0, 0], ["Co", "4h", 0.2458, 0, 0.5]], "relaxed_in": "r²SCAN", "starting_structure": "a calculated one from the Alexandria database"}, "ground_state": {"method": "r²SCAN", "program": "dft", "energy_above_hull_meV_per_atom": 53}, "notes_on_the_results": {"notes": ["By their coarse meshes of k-points, the list's energies can be several meV off.", "The crystal's relaxation moved far from the starting structure.", "Spins are parallel out to 2.50 Å, and opposed in all of the Mn1–Mn2 pairs at 2.52 Å and in none of the Co2–Mn3 pairs at 2.54 Å.", "This is the lowest state found from 59 collinear starts. The list's distances and energies, per Mn or Co atom, are from rougher runs with fewer k-points, on the structure relaxed from parallel spins. Some spins of a parallel start turned over by themselves, so there is no relaxed parallel state to compare with. One of the rougher runs did end with its spins parallel, at +183 on the list's scale. The list leaves out further states, from +156 up."]}}